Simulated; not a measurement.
{"formula": "PbC4N6", "space_group": "Pnma", "property": "spin–orbit splittings at the band edges", "method": {"name": "r²SCAN with spin–orbit coupling", "program": "dft", "known_error": "In our tests on 11 semiconductors with no atom heavier than tellurium, r²SCAN's split-off energies were typically 5% under the measured ones (in Carrier and Wei, arXiv:cond-mat/0403409), while its gaps are usually too narrow, and its spin splittings have had only one test against measurement (Sakano et al., arXiv:1205.3005)."}, "notes": ["The bands, and so the gap, were made self-consistent with spin–orbit coupling, with no atom moved.", "The crystal has an inversion, which with time reversal keeps every level twofold, so no band's spins are split.", "Coordinates of k are in the reciprocal axes of the conventional cell.", "The remaining notes are on the crystal's structure and ground state.", "The gap in r²SCAN is typically 20 to 30% too narrow, by our tests.", "With spin–orbit coupling a gap in r²SCAN is usually too narrow, so it needn't be nearer the real one than the gap without."], "structure": {"cell": {"a": 13.624, "b": 3.956, "c": 12.115}, "sites": [["Pb", "4c", 0.2166, 0.25, 0.1183], ["C", "4c", 0.0165, 0.25, 0.887], ["C", "4c", 0.1543, 0.25, 0.4278], ["C", "4c", 0.1731, 0.25, 0.819], ["C", "4c", 0.4966, 0.25, 0.1381], ["N", "4c", 0.0912, 0.25, 0.3499], ["N", "4c", 0.1108, 0.25, 0.8981], ["N", "4c", 0.2199, 0.25, 0.491], ["N", "4c", 0.238, 0.25, 0.7551], ["N", "4c", 0.411, 0.25, 0.1382], ["N", "4c", 0.4306, 0.25, 0.6118]], "relaxed_in": "r²SCAN", "starting_structure": "a measured one from the Crystallography Open Database"}, "values": {"r²SCAN_gap_without_the_coupling_eV": 4.07, "r²SCAN_gap_with_the_coupling_eV": 3.51, "valence_top_at": "zone-boundary point k = (0, 0.5, 0.5)", "conduction_bottom_at": "near k = (0, 0.5, 0.33)", "valence_spin_splitting_meV": 0, "valence_spin_splitting_coefficient_α_eV_Å": 0, "conduction_spin_splitting_meV": 0, "conduction_spin_splitting_coefficient_α_eV_Å": 0}, "ground_state": {"method": "r²SCAN", "program": "dft", "energy_above_hull_meV_per_atom": 301, "magnetic_order": "none"}, "notes_on_the_results": {"notes": ["Without the coupling, neither edge is a threefold level that lies clear of the other bands, so no split-off energy is given."]}, "run_times": {"this_property": ["r²SCAN+SOC single point with band energies (44 atoms, 20 k-points, with a search for the band edges over many further k-points): 18 s on 16 vCPUs (AMD EPYC)."]}}